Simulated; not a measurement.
{"material": "MoO₃ on HfSe₃", "family": "stacked monolayers of unlike semiconductors", "design": {"first": "HfSe3", "second": "MoO3"}, "what": "The band offsets of one monolayer on another. The barrier for an electron is the second sheet's conduction edge less the first's, and for a hole the first's valence edge less the second's. Where a sheet's two faces are of different elements, the one named last faces the other sheet. A polar sheet's free structure may be given either way up. No sheet's stability was tested. Structures are Cartesian, in Å.", "method": "The programs are VASP 6.6.1 (our patched build r9) and our DFT code, both without spin polarisation. Each free sheet is relaxed in r²SCAN+rVV10 in VASP, within its structure type, after a rough relaxation in PBEsol. Its band edges against the vacuum are from HSE06 in VASP, plus a shift by spin–orbit coupling. Its r²SCAN edges, which are given for comparison, are also VASP's, without the coupling. For HfSe₃, the spin–orbit shift is from r²SCAN in VASP. For MoO₃, the spin–orbit shift is from r²SCAN in VASP. A slightly strained common cell gives the spacing, the binding and the dipole that joining makes, which is added to the offsets. The stack is relaxed in r²SCAN+rVV10 in VASP, with no dipole correction, and then in our DFT code, with a dipole correction, to forces of 0.03 eV/Å. Its binding and dipole are from single points in r²SCAN+rVV10 in our DFT code, with a dipole correction and without spin–orbit coupling. The common cell stands for a twisted or incommensurate stack, on which the spacing and binding depend. The sheets' mixing of states and screening of each other are left out, as are excitons, and an alloy is one ordered cell. The check against measurements used only VASP, with spin–orbit shifts from r²SCAN, so the steps in our DFT code are untested against measurement.", "check_against_measurements": {"summary": "No barrier for electrons was scored against a measurement in this family. Five between dichalcogenides of Mo, W or Pt were missed by 0.07 eV on average (Baranowski 2017, Li 2021, Catanzaro 2023, Zhao 2024, Zhang 2025). The one that was found for another sheet, from MoS₂ into BN, is converted from two measurements for holes that disagree (Xing 2020, Huberich 2026), and the calculation is 1.3 eV under their mean. The barrier for holes failed its check, mostly through doubtful measurements that it missed by up to 2.8 eV, as from WSe₂ into SnS₂ (Zribi 2019). It was 0.4 to 0.5 eV too small into BN from three dichalcogenides (Ulstrup 2019, Sushko 2020, Magorrian 2022), and 0.4 too large from MoSe₂ into PbI₂ (Xiao 2020). From WS₂ into GaS it is 0.97 eV, against 0.58 for stoichiometric GaS and 0.92 for a sulphur-poor film (Lu 2021). The least change below is a guess from those misses. No binding energy was checked.", "properties": {"barrier for electrons": {"bar": "unchecked", "least_change_taken_as_resolved": "0.6 eV"}}, "failed": {"barrier for holes": "an error in a change of 1.12 eV, against a bar of 0.35 and 1.07 for predicting no change, mostly through three doubtful measurements among nine"}}, "caution": "Some of these results are doubtful; see the notes after them.", "first": {"name": "HfSe3", "formula": "HfSe3", "structure_type": "chains of trigonal prisms, like ZrSe₃", "edges_against_the_facing_vacuum_eV": {"r2SCAN": {"valence": -5.581, "conduction": -4.835}, "HSE06": {"valence": -5.812, "conduction": -4.623}, "HSE06_with_spin_orbit_shift": {"valence": -5.667, "conduction": -4.614}}, "edges_in_this_cell's_zone": ["Γ", "0.60 Å⁻¹ from Γ"], "gap_eV": 1.053, "least_direct_gap_eV": 1.245, "vacuum_rise_from_far_to_facing_side_eV": 0.0, "before_relaxing": {"symbols": ["Se", "Hf", "Se", "Se", "Hf", "Se", "Se", "Se"], "cell": [[3.7495, 0.0, 0.0], [0.0, 5.448172, 0.0], [0.0, 0.0, 20.192354]], "positions": [[2.812125, 4.730988, 7.0], [0.937375, 3.537263, 8.615598], [2.812125, 2.343537, 7.0], [2.812125, 3.537263, 10.597301], [2.812125, 0.813177, 11.576756], [0.937375, 0.813177, 9.595053], [0.937375, 5.067623, 13.192354], [0.937375, 2.006902, 13.192354]]}, "relaxed": {"symbols": ["Se", "Hf", "Se", "Se", "Hf", "Se", "Se", "Se"], "cell": [[3.722391, 0.0, 0.0], [0.0, 5.417273, 0.0], [0.0, 0.0, 20.156427]], "positions": [[2.791793, 4.696473, 7.0], [0.930598, 3.517202, 8.612925], [2.791793, 2.337931, 7.0], [2.791793, 3.517202, 10.576239], [2.791793, 0.808565, 11.543501], [0.930598, 0.808565, 9.580187], [0.930598, 5.046568, 13.156427], [0.930598, 1.987836, 13.156427]]}}, "second": {"name": "MoO3", "formula": "MoO3", "structure_type": "a double layer of distorted octahedra, as in α-MoO₃", "edges_against_the_facing_vacuum_eV": {"r2SCAN": {"valence": -8.872, "conduction": -6.752}, "HSE06": {"valence": -9.577, "conduction": -6.537}, "HSE06_with_spin_orbit_shift": {"valence": -9.576, "conduction": -6.539}}, "edges_in_this_cell's_zone": ["1.18 Å⁻¹ from Γ", "Γ"], "gap_eV": 3.037, "least_direct_gap_eV": 4.009, "vacuum_rise_from_far_to_facing_side_eV": 0.0, "before_relaxing": {"symbols": ["Mo", "O", "Mo", "O", "O", "O", "O", "O"], "cell": [[3.697, 0.0, 0.0], [0.0, 3.962, 0.0], [0.0, 0.0, 20.131664]], "positions": [[2.77275, 0.33677, 8.661814], [0.92425, 0.007528, 9.180178], [0.92425, 3.62523, 11.46985], [2.77275, 2.064598, 8.844766], [2.77275, 3.954472, 10.951486], [2.77275, 0.137878, 7.0], [0.92425, 1.897402, 11.286898], [0.92425, 3.824122, 13.131664]]}, "relaxed": {"symbols": ["Mo", "O", "Mo", "O", "O", "O", "O", "O"], "cell": [[3.667456, 0.0, 0.0], [0.0, 3.869042, 0.0], [0.0, 0.0, 20.28206]], "positions": [[2.750592, 0.274775, 8.664203], [0.916864, -0.008938, 9.208297], [0.916864, 3.594267, 11.617857], [2.750592, 2.016158, 8.907347], [2.750592, 3.877981, 11.073763], [2.750592, 0.137894, 7.0], [0.916864, 1.852884, 11.374713], [0.916864, 3.731148, 13.28206]]}}, "alignment": "type III by the free sheets, with the conduction edge of MoO₃ 0.87 eV below the valence edge of HfSe₃. The dipole would part those edges by 0.43 eV, but it includes electrons that cross between the sheets, which can't open a gap", "barriers_from_first_into_second_eV": {"electron": -0.624, "hole": 2.609}, "stack": {"principal_strains": [[0.0225, 0.0053], [-0.0052, -0.0211]], "spacing_A": 2.953, "rigid_binding_meV_per_A2": 12.61, "rise_of_second_sheet_by_the_dipole_eV": 1.3, "before_relaxing": {"symbols": ["Se", "Hf", "Se", "Se", "Hf", "Se", "Se", "Se", "Se", "Hf", "Se", "Se", "Hf", "Se", "Se", "Se", "Se", "Hf", "Se", "Se", "Hf", "Se", "Se", "Se", "Se", "Hf", "Se", "Se", "Hf", "Se", "Se", "Se", "Se", "Hf", "Se", "Se", "Hf", "Se", "Se", "Se", "Se", "Hf", "Se", "Se", "Hf", "Se", "Se", "Se", "Mo", "O", "Mo", "O", "O", "O", "O", "O", "Mo", "O", "Mo", "O", "O", "O", "O", "O", "Mo", "O", "Mo", "O", "O", "O", "O", "O", "Mo", "O", "Mo", "O", "O", "O", "O", "O", "Mo", "O", "Mo", "O", "O", "O", "O", "O", "Mo", "O", "Mo", "O", "O", "O", "O", "O", "Mo", "O", "Mo", "O", "O", "O", "O", "O", "Mo", "O", "Mo", "O", "O", "O", "O", "O", "Mo", "O", "Mo", "O", "O", "O", "O", "O"], "cell": [[11.417691, 0.0, 0.0], [3.786976, 10.89235, 0.0], [0.0, 0.0, 29.426487]], "positions": [[8.56201, 0.724646, 7.0], [10.462898, 1.910208, 8.612925], [8.557891, 3.095771, 7.0], [8.55995, 1.910208, 10.576239], [8.55522, 4.633296, 11.543501], [10.458168, 4.633296, 9.580187], [10.465569, 0.372683, 13.156427], [10.460228, 3.447734, 13.156427], [4.756113, 0.724646, 7.0], [6.657001, 1.910208, 8.612925], [4.751994, 3.095771, 7.0], [4.754053, 1.910208, 10.576239], [4.749323, 4.633296, 11.543501], [6.652271, 4.633296, 9.580187], [6.659672, 0.372683, 13.156427], [6.65433, 3.447734, 13.156427], [8.552549, 6.170821, 7.0], [10.453438, 7.356383, 8.612925], [8.54843, 8.541946, 7.0], [8.55049, 7.356383, 10.576239], [8.54576, 10.079471, 11.543501], [10.448708, 10.079471, 9.580187], [10.456109, 5.818858, 13.156427], [10.450767, 8.893909, 13.156427], [0.950216, 0.724646, 7.0], [2.851104, 1.910208, 8.612925], [12.363788, 3.095771, 7.0], [0.948156, 1.910208, 10.576239], [12.361117, 4.633296, 11.543501], [2.846374, 4.633296, 9.580187], [2.853775, 0.372683, 13.156427], [2.848433, 3.447734, 13.156427], [4.746652, 6.170821, 7.0], [6.647541, 7.356383, 8.612925], [4.742533, 8.541946, 7.0], [4.744593, 7.356383, 10.576239], [4.739862, 10.079471, 11.543501], [6.64281, 10.079471, 9.580187], [6.650212, 5.818858, 13.156427], [6.64487, 8.893909, 13.156427], [12.358446, 6.170821, 7.0], [2.841644, 7.356383, 8.612925], [12.354327, 8.541946, 7.0], [12.356387, 7.356383, 10.576239], [12.351657, 10.079471, 11.543501], [14.254605, 10.079471, 9.580187], [2.844315, 5.818858, 13.156427], [14.256664, 8.893909, 13.156427], [8.238729, 9.29167, 20.762284], [10.023855, 8.952781, 20.21819], [8.848263, 5.571464, 17.80863], [7.670581, 7.657522, 20.51914], [7.063137, 5.910352, 18.352724], [8.283389, 9.420121, 22.426487], [9.416412, 7.205611, 18.051774], [8.803604, 5.443012, 16.144427], [6.976404, 5.660886, 20.762284], [8.76153, 5.321997, 20.21819], [7.585938, 1.940681, 17.80863], [6.408255, 4.026739, 20.51914], [5.800811, 2.279568, 18.352724], [7.021063, 5.789338, 22.426487], [8.154086, 3.574828, 18.051774], [7.541278, 1.812229, 16.144427], [5.714079, 2.030103, 20.762284], [7.499205, 1.691214, 20.21819], [10.110588, 9.202247, 17.80863], [5.14593, 0.395956, 20.51914], [8.325462, 9.541135, 18.352724], [5.758738, 2.158555, 22.426487], [10.678737, 10.836395, 18.051774], [10.065929, 9.073796, 16.144427], [4.853607, 10.501931, 20.762284], [6.638733, 10.163042, 20.21819], [5.463141, 6.781725, 17.80863], [4.285459, 8.867783, 20.51914], [3.678015, 7.120613, 18.352724], [4.898267, 10.630382, 22.426487], [6.03129, 8.415872, 18.051774], [5.418482, 6.653273, 16.144427], [3.591282, 6.871147, 20.762284], [5.376408, 6.532259, 20.21819], [4.200816, 3.150942, 17.80863], [3.023133, 5.237, 20.51914], [2.415689, 3.48983, 18.352724], [3.635941, 6.999599, 22.426487], [4.768965, 4.785089, 18.051774], [4.156156, 3.02249, 16.144427], [2.328957, 3.240364, 20.762284], [4.114083, 2.901475, 20.21819], [6.725466, 10.412508, 17.80863], [1.760808, 1.606217, 20.51914], [4.94034, 10.751396, 18.352724], [2.373616, 3.368816, 22.426487], [3.506639, 1.154306, 18.051774], [6.680807, 10.284057, 16.144427], [11.623851, 8.081408, 20.762284], [13.408977, 7.74252, 20.21819], [12.233385, 4.361203, 17.80863], [11.055702, 6.447261, 20.51914], [10.448258, 4.700091, 18.352724], [11.668511, 8.20986, 22.426487], [12.801534, 5.99535, 18.051774], [12.188726, 4.232751, 16.144427], [10.361526, 4.450625, 20.762284], [12.146652, 4.111736, 20.21819], [10.97106, 0.730419, 17.80863], [9.793377, 2.816478, 20.51914], [9.185933, 1.069307, 18.352724], [10.406185, 4.579077, 22.426487], [11.539208, 2.364567, 18.051774], [10.9264, 0.601968, 16.144427], [9.099201, 0.819842, 20.762284], [10.884327, 0.480953, 20.21819], [13.49571, 7.991986, 17.80863], [12.318028, 10.078045, 20.51914], [11.710584, 8.330874, 18.352724], [9.14386, 0.948293, 22.426487], [14.063859, 9.626133, 18.051774], [13.451051, 7.863534, 16.144427]]}, "relaxed": {"symbols": ["Se", "Hf", "Se", "Se", "Hf", "Se", "Se", "Se", "Se", "Hf", "Se", "Se", "Hf", "Se", "Se", "Se", "Se", "Hf", "Se", "Se", "Hf", "Se", "Se", "Se", "Se", "Hf", "Se", "Se", "Hf", "Se", "Se", "Se", "Se", "Hf", "Se", "Se", "Hf", "Se", "Se", "Se", "Se", "Hf", "Se", "Se", "Hf", "Se", "Se", "Se", "Mo", "O", "Mo", "O", "O", "O", "O", "O", "Mo", "O", "Mo", "O", "O", "O", "O", "O", "Mo", "O", "Mo", "O", "O", "O", "O", "O", "Mo", "O", "Mo", "O", "O", "O", "O", "O", "Mo", "O", "Mo", "O", "O", "O", "O", "O", "Mo", "O", "Mo", "O", "O", "O", "O", "O", "Mo", "O", "Mo", "O", "O", "O", "O", "O", "Mo", "O", "Mo", "O", "O", "O", "O", "O", "Mo", "O", "Mo", "O", "O", "O", "O", "O"], "cell": [[11.417691, 0.0, 0.0], [3.786976, 10.89235, 0.0], [0.0, 0.0, 29.499266]], "positions": [[8.554965, 0.639755, 7.040818], [10.456661, 1.815435, 8.634846], [8.555548, 2.997318, 7.043406], [8.55052, 1.814389, 10.573987], [8.552663, 4.53163, 11.582755], [10.453735, 4.53352, 9.628219], [10.450544, 0.285178, 13.068939], [10.440695, 3.3596, 13.185431], [4.747171, 0.641064, 7.040531], [6.65113, 1.817627, 8.63239], [4.74745, 2.998572, 7.045383], [4.753589, 1.814577, 10.577083], [4.743289, 4.538187, 11.579163], [6.648988, 4.533871, 9.626919], [6.651679, 0.23492, 13.167631], [6.633094, 3.359459, 13.168216], [8.551602, 6.072557, 7.048184], [10.453903, 7.254053, 8.63898], [8.552109, 8.429721, 7.04498], [8.547447, 7.254465, 10.575801], [8.546054, 9.980475, 11.550284], [10.443321, 9.987204, 9.594194], [10.468295, 5.714366, 13.167091], [10.466937, 8.77636, 13.069744], [0.944762, 0.639416, 7.045466], [2.847983, 1.817255, 8.638143], [12.361753, 2.996566, 7.045875], [0.942557, 1.816594, 10.571763], [12.354561, 4.53886, 11.582454], [2.84147, 4.538833, 9.626693], [2.844239, 0.278242, 13.104094], [2.82111, 3.35541, 13.14397], [4.746256, 6.071719, 7.044842], [6.647073, 7.252539, 8.636759], [4.747707, 8.429292, 7.039622], [4.743398, 7.256678, 10.577309], [4.74243, 9.981215, 11.541263], [6.645526, 9.97851, 9.597122], [6.662172, 5.71404, 13.152636], [6.654292, 8.817963, 13.151421], [12.354574, 6.072891, 7.045523], [2.843818, 7.253708, 8.63189], [12.355332, 8.430135, 7.043041], [12.362215, 7.255091, 10.573277], [12.351024, 9.980277, 11.5347], [14.25641, 9.977067, 9.590155], [2.852935, 5.709491, 13.188157], [14.272296, 8.825224, 13.136564], [8.245073, 9.372019, 20.829782], [10.034382, 9.036439, 20.242617], [8.835264, 5.606581, 17.738418], [7.674894, 7.731564, 20.568455], [7.058786, 5.972118, 18.333023], [8.289676, 9.493256, 22.490905], [9.411996, 7.260683, 17.98628], [8.780937, 5.493927, 16.06919], [6.984059, 5.740004, 20.793692], [8.772034, 5.409932, 20.198107], [7.588064, 1.968884, 17.757883], [6.412563, 4.101469, 20.525037], [5.806774, 2.340484, 18.348188], [7.029246, 5.844953, 22.45564], [8.154877, 3.628769, 17.983553], [7.568371, 1.831395, 16.090944], [5.71738, 2.117677, 20.802845], [7.507758, 1.778762, 20.218999], [10.094483, 9.243409, 17.788661], [5.150623, 0.471122, 20.573035], [8.323716, 9.601795, 18.400456], [5.761615, 2.26539, 22.461639], [10.679399, 10.895352, 18.030213], [10.021657, 9.155805, 16.120955], [4.855206, 10.586218, 20.826148], [6.648083, 10.251572, 20.247614], [5.447223, 6.824357, 17.751869], [4.290304, 8.942236, 20.575171], [3.671095, 7.182589, 18.350716], [4.893516, 10.720148, 22.48635], [6.028522, 8.470061, 18.031317], [5.38768, 6.751325, 16.081244], [3.598467, 6.949517, 20.802113], [5.386739, 6.617854, 20.213946], [4.204429, 3.183913, 17.746428], [3.026392, 5.311736, 20.529509], [2.421603, 3.551003, 18.329037], [3.637313, 7.055078, 22.464281], [4.769794, 4.84494, 17.973816], [4.194446, 3.048817, 16.078811], [2.332861, 3.326014, 20.793699], [4.122044, 2.987432, 20.205217], [6.719825, 10.445284, 17.79884], [1.762286, 1.681855, 20.556676], [4.941993, 10.811219, 18.391085], [2.378557, 3.463717, 22.453217], [3.509986, 1.211357, 18.008268], [6.679335, 10.303662, 16.133831], [11.633848, 8.159046, 20.815919], [13.421308, 7.832359, 20.218119], [12.228787, 4.394948, 17.740248], [11.063258, 6.520342, 20.545324], [10.446129, 4.76086, 18.324532], [11.6845, 8.266652, 22.477641], [12.796655, 6.048466, 18.000532], [12.201084, 4.288629, 16.069577], [10.366523, 4.533014, 20.788934], [12.15535, 4.197263, 20.200356], [10.975527, 0.765317, 17.77926], [9.795995, 2.891091, 20.537598], [9.192997, 1.128623, 18.360009], [10.408495, 4.656154, 22.449708], [11.544437, 2.424864, 18.00744], [10.974479, 0.643911, 16.112294], [9.100271, 0.905575, 20.814786], [10.890011, 0.565668, 20.232126], [13.476082, 8.02645, 17.765638], [12.320483, 10.152862, 20.573932], [11.703467, 8.394228, 18.369959], [9.142221, 1.046244, 22.474243], [14.06247, 9.680509, 17.992075], [13.398047, 7.901759, 16.09955]]}}, "notes_on_the_results": {"warnings": ["Whatever its alignment is said to be, the junction has next to no gap, by HSE06's or r²SCAN's edges or at the k-points of the strained stack. Electrons can then cross between the sheets, which the stack's coarse k-mesh counts badly, so the dipole, the barriers and the type of alignment are unreliable.", "HfSe₃ isn't polar when free, but distorts in the stack. By our DFT code's single point on that sheet alone, the vacuum level then falls by 0.04 eV across it (3% of the smaller gap), from the first sheet's side to the second's. The dipole and the barriers leave that step out.", "MoO₃ isn't polar when free, but distorts in the stack. By our DFT code's single point on that sheet alone, the vacuum level then falls by 0.05 eV across it (5% of the smaller gap), from the first sheet's side to the second's. The dipole and the barriers leave that step out."]}, "run_times": ["relaxation in r²SCAN+rVV10, in our DFT code (120 atoms): 1,072 s on 16 vCPUs (Intel Xeon).", "single point in r²SCAN+rVV10, in our DFT code, 3 runs (48 to 120 atoms): 29 to 85 s each on 16 vCPUs (AMD EPYC, Intel Xeon)."]}